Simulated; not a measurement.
{"formula": "CsZnGaAs2", "space_group": "C2/m", "property": "relaxed structure and formation energy", "method": {"name": "r²SCAN+rVV10", "program": "dft"}, "notes": ["A learned potential took the relaxation's first steps, and DFT finished it. No distortion of lower symmetry was looked for, except any that an order of spins or orbitals brings, so the crystal may be unstable against one.", "The hull is built from a list of measured and predicted phases of these elements, in the same method. Most of those were relaxed by a learned potential and then loosely by DFT, which in a few left the potential's cell as it was.", "A label such as As1 counts that element's sites, in the structure's order."], "caution": "Some of these results are doubtful; see the notes after them.", "values": {"formation_energy_eV_per_atom": -0.486, "energy_above_hull_meV_per_atom": 54, "cohesive_energy_eV_per_atom": 2.81, "band_gap_eV": 0.58, "gap_is_direct": false, "least_direct_gap_eV": 0.69, "density_g_per_cm3": 5.01, "volume_Å3_per_atom": 27.68, "magnetic_order": "none", "dimensions_of_bonding": 3, "is_polar": false, "nearest_neighbours_Å": {"Zn–As": 2.47, "Ga–As": 2.48, "Cs–As": 3.61}, "neighbours": {"Cs": "6 As at 3.61 to 3.70 Å [distorted CsAs₆ trigonal prism]", "Zn": "4 As (2 at 2.47, 1 at 2.52 and 1 at 2.62 Å) and 2 Ga at 2.94 Å [ZnAs₄ tetrahedron, angles 100 to 119°]", "Ga": "4 As (1 at 2.48, 2 at 2.50 and 1 at 2.68 Å) and 2 Zn at 2.94 Å [GaAs₄ tetrahedron, angles 94 to 118°]", "As1": "2 Ga at 2.50 Å, 1 Zn at 2.52 Å and 4 Cs (2 at 3.68, 1 at 3.69 and 1 at 3.70 Å)", "As2": "3 Zn (2 at 2.47 and 1 at 2.62 Å), 2 Ga at 2.48 and 2.68 Å and 2 Cs at 3.61 Å"}, "shortest_distances_of_other_pairs_Å": {"Zn–Zn": 3.28, "Ga–Ga": 3.53, "Cs–Zn": 3.92}, "lowest_mixture_of_other_formulas": [{"formula": "CsZnAs", "space_group": "P-6m2", "share_of_atoms": 0.6, "formation_energy_eV_per_atom": -0.576, "structure_is_by_analogy": true}, {"formula": "GaAs", "space_group": "F-43m", "share_of_atoms": 0.4, "formation_energy_eV_per_atom": -0.441, "structure_is_from": "the Materials Project"}], "energy_above_that_mixture_meV_per_atom": 36}, "structure": {"cell": {"a": 13.335, "b": 4.103, "c": 10.227, "beta": 98.3}, "sites": [["Cs", "4i", 0.1518, 0, 0.1574], ["Zn", "4i", 0.1775, 0, 0.5692], ["Ga", "4i", 0.4496, 0, 0.3309], ["As", "4i", 0.1169, 0, 0.7914], ["As", "4i", 0.3725, 0, 0.5587]], "relaxed_in": "r²SCAN+rVV10", "before_relaxation": {"source": "a calculated one from the Alexandria database", "space_group": "C2/m", "cell": {"a": 13.602, "b": 4.192, "c": 10.408, "beta": 98.66}, "sites": [["Cs", "4i", 0.1529, 0, 0.1609], ["Zn", "4i", 0.1757, 0, 0.5698], ["Ga", "4i", 0.4508, 0, 0.3306], ["As", "4i", 0.1163, 0, 0.7914], ["As", "4i", 0.3715, 0, 0.5574]]}}, "notes_on_the_results": {"notes": ["With a gap as narrow as this crystal's, r²SCAN+rVV10 can put the wrong valley lowest, as it does in Ge.", "Through its 4 As, Zn shares edges with 2 Zn and 2 Ga, and corners with 2 Zn (Zn–As–Zn 112°) and 4 Ga. Through its 4 As, Ga shares edges with 2 Zn and 1 Ga, and corners with 4 Zn and 2 Ga (Ga–As–Ga 110°). That count leaves out Cs.", "The formation energy is relative to bcc Cs, hcp Zn, α-Ga and grey As.", "The crystal lies 54 meV per atom above another structure of this formula, one from our own calculations in space group P2_1/c. That structure has a formation energy of −0.540 eV per atom and 25.8 Å³ per atom, and is listed with 20 atoms in its primitive cell. On its own mesh of k-points, that structure's gap is 0.1 eV in r²SCAN+rVV10 (a full calculation, which looks between those k-points, may find it up to 1 eV narrower, or closed).", "No moments survive from a start with parallel spins.", "The band gap is indirect, from the zone-boundary point k = (0, 0, 0.5) to a point near k = (0.73, 0, 0.25). The least direct gap lies at a point near k = (0.67, 0, 0.28). Here k is in the reciprocal axes of the conventional cell.", "At its size, the gap in r²SCAN+rVV10 is typically 20 to 40% too narrow, by our tests, and can be under half the real one."], "on_the_method": {"known_error": "On compounds with a large volume per atom in our tests, it missed measured formation enthalpies by 0.06 eV per atom and volumes by 1.7% on average. Its competing phases and elements may have used any of our builds. Put on one zero, their energies agreed within 0.13 meV per atom in nine of ten, but about one magnetic run in fifty ended in another state."}}, "run_times": {"relaxation_and_ground_state": ["The learned potential PET-MAD, first guess at the structure, which DFT may not use (10 atoms): 12 s on 4 vCPUs (Intel Xeon).", "r²SCAN+rVV10 single point (10 atoms, 40 k-points, spin-polarised): 23 s on 4 vCPUs (Intel Xeon).", "r²SCAN+rVV10 single point, 2 runs (10 atoms): 6 s (144 k-points) and 10 s (192 k-points) on 16 vCPUs (Intel Xeon).", "r²SCAN+rVV10 relaxation (10 atoms, 80 k-points, 5 steps): 15 s on 16 vCPUs (Intel Xeon).", "r²SCAN+rVV10 single point with band energies, 2 runs (10 atoms, 96 k-points): 9 s (bands at 21 k-points) and 17 s (bands at 141 k-points) on 16 vCPUs (Intel Xeon).", "Together these used 18 vCPU-minutes."]}}